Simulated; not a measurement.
{"series": "The open step along [11-2] on Ti-ended TiN(111)", "what_changes": "the terraces' width", "about": "These values are gathered from the members' own records, and the series may have further members that aren't given here. A pair of members is compared in the methods that have both. The methods disagree on it if two put it in opposite orders, each by more than any stated margin, and it's otherwise too close to tell if one is within that margin. Signs are counted likewise. A percentage is null where the mean size is within the margin. Agreement between methods doesn't show that they're right.", "quantities": [{"quantity": "the step's energy, in meV/Å, with its lowest ending and the chemical potentials midway", "methods_and_checks": ["Single points in VASP on PBEsol's structures, each stretched to the method's own bulk lattice, at 0 K and with no reconstruction. The slabs are about 18 Å thick, with 0.3 eV of smearing. Only 2 endings were tried, and others can lie lower. The A step alone had one with a further row of N added to its terraces or taken from them, so its edge can be unlike the other steps'. The method missed our check against 13 measured step energies: r²SCAN+rVV10 was within 20% on Cu, Ag, Pt and Pb, but far off on TiN(111) and Nb(110). Its dipoles were 28% and 76% under two measured ones."], "members": [{"member": "4.5 Å, on (153)", "note": "Of the first ending: In r²SCAN+rVV10, spin lowers the thinner slab by 68 meV for each period of step, so that method's values, which are without spin, aren't of its lowest state. The other methods weren't tried with spin. The energy is negative in r²SCAN+rVV10, PBEsol, RPBE and LDA, by which the unreconstructed terrace may be unstable against forming steps.", "r²SCAN+rVV10": -173.2, "PBEsol": -157.0, "RPBE": -163.2, "LDA": -168.7}, {"member": "7.4 Å, on (375)", "note": "Of the first ending: In r²SCAN+rVV10, spin lowers the thinner slab by 36 meV for each period of step, so that method's values, which are without spin, aren't of its lowest state. The other methods weren't tried with spin. The energy is negative in r²SCAN+rVV10, PBEsol, RPBE and LDA, by which the unreconstructed terrace may be unstable against forming steps.", "r²SCAN+rVV10": -206.7, "PBEsol": -177.9, "RPBE": -184.6, "LDA": -188.3}, {"member": "8.9 Å, on (243)", "note": "Of the first ending: In r²SCAN+rVV10, spin lowers the thinner slab by 75 meV for each period of step, so that method's values, which are without spin, aren't of its lowest state. The other methods weren't tried with spin. The energy is negative in r²SCAN+rVV10, PBEsol, RPBE and LDA, by which the unreconstructed terrace may be unstable against forming steps.", "r²SCAN+rVV10": -212.7, "PBEsol": -183.2, "RPBE": -189.3, "LDA": -194.0}, {"member": "13.4 Å, on (7 11 9)", "note": "Of the first ending: The single points leave forces of up to 0.35 eV/Å in r²SCAN+rVV10, so relaxing further in that method would change the energy more than usual. In r²SCAN+rVV10, spin lowers the thinner slab by 212 meV for each period of step, so that method's values, which are without spin, aren't of its lowest state. The other methods weren't tried with spin. The energy is negative in r²SCAN+rVV10, PBEsol, RPBE and LDA, by which the unreconstructed terrace may be unstable against forming steps.", "r²SCAN+rVV10": -218.1, "PBEsol": -186.7, "RPBE": -193.0, "LDA": -197.0}], "agreement": {"margin": 3.0, "all methods": {"on_each_member's_sign": {"agree": 4, "disagree": 0}, "on_each_pair's_order": {"agree": 5, "disagree": 0, "too_close_to_tell": 1}}, "PBEsol against r²SCAN+rVV10": {"on_each_member's_sign": {"agree": 4, "disagree": 0}, "on_each_pair's_order": {"agree": 6, "disagree": 0}, "mean_difference": 26.5, "mean_absolute_difference_as_percent_of_the_mean_size": 13.1, "mean_absolute_difference_in_changes_between_members_as_percent_of_their_mean_size": 32.9}, "RPBE against r²SCAN+rVV10": {"on_each_member's_sign": {"agree": 4, "disagree": 0}, "on_each_pair's_order": {"agree": 6, "disagree": 0}, "mean_difference": 20.1, "mean_absolute_difference_as_percent_of_the_mean_size": 9.9, "mean_absolute_difference_in_changes_between_members_as_percent_of_their_mean_size": 33.1}, "LDA against r²SCAN+rVV10": {"on_each_member's_sign": {"agree": 4, "disagree": 0}, "on_each_pair's_order": {"agree": 5, "disagree": 0, "too_close_to_tell": 1}, "mean_difference": 15.7, "mean_absolute_difference_as_percent_of_the_mean_size": 7.7, "mean_absolute_difference_in_changes_between_members_as_percent_of_their_mean_size": 35.6}}}, {"quantity": "the step's dipole, in debye for each period, with its lowest ending and the chemical potentials midway", "methods_and_checks": ["Single points in VASP on PBEsol's structures, each stretched to the method's own bulk lattice, at 0 K and with no reconstruction. The slabs are about 18 Å thick, with 0.3 eV of smearing. Only 2 endings were tried, and others can lie lower. The A step alone had one with a further row of N added to its terraces or taken from them, so its edge can be unlike the other steps'. The method missed our check against 13 measured step energies: r²SCAN+rVV10 was within 20% on Cu, Ag, Pt and Pb, but far off on TiN(111) and Nb(110). Its dipoles were 28% and 76% under two measured ones."], "members": [{"member": "4.5 Å, on (153)", "note": "Of the first ending: In r²SCAN+rVV10, spin lowers the thinner slab by 68 meV for each period of step, so that method's values, which are without spin, aren't of its lowest state. The other methods weren't tried with spin. The energy is negative in r²SCAN+rVV10, PBEsol, RPBE and LDA, by which the unreconstructed terrace may be unstable against forming steps.", "LDA": 0.93}, {"member": "7.4 Å, on (375)", "note": "Of the first ending: In r²SCAN+rVV10, spin lowers the thinner slab by 36 meV for each period of step, so that method's values, which are without spin, aren't of its lowest state. The other methods weren't tried with spin. The energy is negative in r²SCAN+rVV10, PBEsol, RPBE and LDA, by which the unreconstructed terrace may be unstable against forming steps.", "LDA": 0.805}, {"member": "8.9 Å, on (243)", "note": "Of the first ending: In r²SCAN+rVV10, spin lowers the thinner slab by 75 meV for each period of step, so that method's values, which are without spin, aren't of its lowest state. The other methods weren't tried with spin. The energy is negative in r²SCAN+rVV10, PBEsol, RPBE and LDA, by which the unreconstructed terrace may be unstable against forming steps.", "LDA": 0.817}, {"member": "13.4 Å, on (7 11 9)", "note": "Of the first ending: The single points leave forces of up to 0.35 eV/Å in r²SCAN+rVV10, so relaxing further in that method would change the energy more than usual. In r²SCAN+rVV10, spin lowers the thinner slab by 212 meV for each period of step, so that method's values, which are without spin, aren't of its lowest state. The other methods weren't tried with spin. The energy is negative in r²SCAN+rVV10, PBEsol, RPBE and LDA, by which the unreconstructed terrace may be unstable against forming steps.", "LDA": 0.818}]}]}